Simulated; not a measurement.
{"formula": "PtAg4", "space_group": "C2/m", "property": "relaxed structure and formation energy", "method": {"name": "r²SCAN", "program": "our DFT code", "known_error": "On alloys and other crystals with few anions or none in our tests, it missed measured formation enthalpies by 0.05 eV per atom and volumes by 1.5% on average. Its competing phases and elements may have used any of our builds. Put on one zero, their energies agreed within 0.13 meV per atom in nine of ten, but about one magnetic run in fifty ended in another state."}, "notes": ["A learned potential took the relaxation's first steps, and DFT finished it. No distortion of lower symmetry was looked for, except any that an order of spins or orbitals brings, so the crystal may be unstable against one.", "The values with spin–orbit coupling rest on a further run, with no atom moved. All the others leave it out. In our tests on six compounds, our DFT code and VASP differed by 0.01 eV per atom on average in the coupling's effect on the formation energy.", "The hull is built from a list of measured and predicted phases of these elements, in the same method. Most of those were relaxed by a learned potential and then loosely by DFT, which in a few left the potential's cell as it was.", "In our tests the cohesive energies of 22 transition metals missed by 0.4 eV per atom on average, and a compound carries its elements' errors in proportion.", "The states at the Fermi level are averaged over about 0.1 eV.", "A label such as Ag1 counts that element's sites, in the structure's order.", "The formation energy is relative to fcc Pt and fcc Ag."], "caution": "Some of these results are doubtful; see the notes after them.", "values": {"formation_energy_eV_per_atom": -0.022, "energy_above_hull_meV_per_atom": 15, "cohesive_energy_eV_per_atom": 3.45, "band_gap_eV": 0.0, "states_at_fermi_level_per_eV_per_atom": 0.31, "unenhanced_sommerfeld_coefficient_mJ_per_K2_per_mol_of_atoms": 0.73, "density_g_per_cm3": 12.41, "volume_Å3_per_atom": 16.76, "magnetic_order": "none", "formation_energy_with_spin_orbit_eV_per_atom": -0.01, "band_gap_with_spin_orbit_eV": 0.0, "states_at_fermi_level_with_spin_orbit_per_eV_per_atom": 0.33, "dimensions_of_bonding": 3, "is_polar": false, "nearest_neighbours_Å": {"Ag–Ag": 2.84, "Pt–Ag": 2.85}, "neighbours": {"Pt": "10 Ag (8 at 2.85 and 2 at 2.91 Å) and 2 Pt at 2.85 Å [cuboctahedron]", "Ag1": "9 Ag at 2.84 to 2.92 Å and 3 Pt (2 at 2.85 and 1 at 2.91 Å) [cuboctahedron]", "Ag2": "10 Ag at 2.84 to 2.94 Å and 2 Pt at 2.85 Å [cuboctahedron]"}, "lowest_mixture_of_other_formulas": [{"formula": "PtAg7", "space_group": "Fm-3m", "share_of_atoms": 0.64, "formation_energy_eV_per_atom": -0.026, "structure_is_from": "Alexandria"}, {"formula": "PtAg2", "space_group": "P-3m1", "share_of_atoms": 0.36, "formation_energy_eV_per_atom": -0.057, "structure_is_from": "Alexandria"}], "energy_above_that_mixture_meV_per_atom": 15}, "structure": {"cell": {"a": 9.535, "b": 2.849, "c": 7.071, "beta": 119.22}, "sites": [["Pt", "2a", 0, 0, 0], ["Ag", "4i", 0.2039, 0, 0.8005], ["Ag", "4i", 0.4042, 0, 0.6073]], "relaxed_in": "r²SCAN", "before_relaxation": {"source": "a calculated one from the Alexandria database", "space_group": "C2/m", "cell": {"a": 9.632, "b": 2.907, "c": 7.137, "beta": 119.93}, "sites": [["Pt", "2a", 0, 0, 0], ["Ag", "4i", 0.2041, 0, 0.8007], ["Ag", "4i", 0.4041, 0, 0.6074]]}}, "notes_on_the_results": {"notes": ["Another structure of this formula, one from Alexandria in space group R-3m, lies 8 meV per atom below the crystal. That structure has a formation energy of −0.030 eV per atom and 16.7 Å³ per atom, and is listed with 5 atoms in its primitive cell. On its own mesh of k-points, that structure's gap is zero in r²SCAN.", "No lower state came from starting with parallel or opposed spins."]}, "run_times": {"relaxation_and_ground_state": ["The learned potential PET-MAD, first guess at the structure, which DFT may not use (5 atoms): 11 s on 4 vCPUs (AMD EPYC).", "Our DFT code, r²SCAN single point, 9 runs (5 atoms): from 8 s (400 k-points, light settings) to 20 s (1,080 k-points) on 4 vCPUs (AMD EPYC), summing to 1.8 min.", "Our DFT code, r²SCAN single point, 4 runs (10 atoms, spin-polarised, light settings): from 8 s to 15 s (both of those: 216 k-points) on 16 vCPUs (AMD EPYC), summing to 40 s.", "Our DFT code, r²SCAN relaxation, 2 runs (5 atoms): 9 s (480 k-points, 6 steps) and 12 s (1,080 k-points, 4 steps) on 16 vCPUs (AMD EPYC).", "Our DFT code, r²SCAN single point with band energies (5 atoms, 525 k-points, bands at 637 k-points): 10 s on 16 vCPUs (AMD EPYC).", "Our DFT code, r²SCAN single point with density of states (5 atoms, 240 k-points, 1,920-point k-mesh for the density of states): 7 s on 16 vCPUs (AMD EPYC).", "Our DFT code, r²SCAN+SOC single point with density of states (5 atoms, 240 k-points, 1,920-point k-mesh for the density of states): 24 s on 16 vCPUs (AMD EPYC).", "Together these used 35 vCPU-minutes."]}}